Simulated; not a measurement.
{"formula": "Sc2MgPd4Al", "space_group": "P4/mmm", "property": "surface energy and work function", "of": {"face": "(0 0 1)", "termination": "half a plane of ScMg, with 2 Pd at 1.65 Å beneath it as cut"}, "method": {"name": "r²SCAN on a slab", "program": "dft", "known_error": "In our r²SCAN tests, work functions were 0.2 eV too low on average and up to 0.7 (37 faces of 16 crystals), and five elements' mean surface energies within 21% of measurement; compounds' are untested."}, "notes": ["The surface stress is rough: in our test on one face of a metal, it went from 0.8 to 1.9 N/m with the mesh and the thickness.", "The cut leaves half of one plane on each side, and a face that ends in a whole plane can have very different values.", "The cut breaks 19.5 Mg–Pd (2.80 Å), 19.5 Sc–Pd (2.80 Å), 14.6 Sc–Mg (3.19 to 3.20 Å) and 4.9 Sc–Al (3.19 Å) bonds per nm², for the two new faces together.", "The slab is bare and stoichiometric. A learned potential (PET-OMat) chose its cut and starting positions, from which r²SCAN relaxed it. A reconstruction may have been missed, and no other thickness was tried."], "structure": {"cell": {"a": 4.531, "c": 6.386}, "sites": [["Sc", "1a", 0, 0, 0], ["Sc", "1d", 0.5, 0.5, 0.5], ["Mg", "1b", 0, 0, 0.5], ["Pd", "4i", 0, 0.5, 0.2416], ["Al", "1c", 0.5, 0.5, 0]], "relaxed_in": "r²SCAN", "starting_structure": "a calculated one from the Open Quantum Materials Database", "slab": {"atoms": 32, "thickness_A": 12.8, "surface_cell": {"a": 4.53, "b": 9.06, "gamma": 90.0}}}, "values": {"surface_energy_J_per_m2": 1.7, "work_function_eV": 2.83, "tensile_surface_stress_averaged_over_directions_N_per_m": 1.3, "outer_atoms_move_out_from_slab_middle_A": {"Sc": -0.28, "Mg": -0.15}}, "ground_state": {"method": "r²SCAN", "program": "dft", "energy_above_hull_meV_per_atom": 3, "magnetic_order": "none"}, "notes_on_the_results": {"notes": ["Another cut of this face gives 1.66 J/m², as the mean of its two sides.", "Another cut of this face gives 1.69 J/m², as the mean of its two sides."]}, "run_times": {"this_property": ["The learned potential PET-OMat, first guess at the structure, which DFT may not use (8 atoms): 15 s on 4 vCPUs (AMD EPYC).", "The learned potential PET-OMat, screening and relaxations of candidate slabs, 4 runs (at most 112 atoms): from 24 s (1 face) to 2.6 min (13 faces) on 16 vCPUs (AMD EPYC), summing to 4.1 min.", "r²SCAN relaxation in a fixed cell, 7 runs (cell with vacuum): from 16 s (16 atoms, 64 k-points, 4 steps) to 2.6 min (48 atoms, 20 k-points, 5 steps) on 16 vCPUs, summing to 7.7 min.", "r²SCAN single point, 9 runs: from 8 s (16 atoms, 891 k-points) to 84 s (48 atoms, 42 k-points, cell with vacuum) on 16 vCPUs, summing to 6.5 min.", "r²SCAN single point, 4 runs: from 37 s (8 atoms, 1,584 k-points) to 86 s (8 atoms, 1,512 k-points) on 4 vCPUs (Intel Xeon), summing to 4.4 min.", "Together these used 5.2 vCPU-hours.", "These runs were for 7 cuts of its faces together."]}}